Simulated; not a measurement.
{"formula": "BaAu2P4", "space_group": "Fddd", "property": "point defect", "of": {"defect": "Si on P's site"}, "method": {"name": "HSE06 supercell at one k-point, with the atoms held where r²SCAN left them after a search in PBEsol, and corrected for its size", "program": "VASP 6.6.1, with our DFT code for the band gap and the permittivities, and pydefect 0.10.1 for the correction", "known_error": "Only two deep acceptors' levels were checked, which were 0.06 and 0.13 eV deeper than measured."}, "notes": ["Charges from +1 to −1 were calculated, in a supercell of 56 atoms whose images lie 11.1 Å apart. There, at one mean-value k-point, away from Γ, VASP relaxed seven defect structures with PBEsol, and then, with r²SCAN, the best at each charge that the defect held. A relaxation stops, often at its first step in the second functional, once it is predicted to gain under 4 meV more in the first or 8 meV in the second, and that gain is counted. One that runs out of steps may have up to 50 meV left. The size correction (after Kumagai and Oba) uses a static permittivity of 14 to 24 by axis.", "Only the nearest neighbours are listed, so longer bonds may be left out."], "caution": "The crystal's structure or ground state is in some doubt; see the notes after the results.", "structure": {"origin_choice": 2, "cell": {"a": 6.456, "b": 9.061, "c": 22.313}, "sites": [["Ba", "8a", 0.125, 0.125, 0.125], ["Au", "16g", 0.125, 0.125, 0.2892], ["P", "32h", 0.0638, 0.0116, 0.546]], "relaxed_in": "r²SCAN", "starting_structure": "a measured one from the Crystallography Open Database"}, "values": {"host_band_gap_eV": 0.69, "stable_charges": [0, -1], "transition_levels": [{"charges": "0/-1", "above_valence_band_eV": 0.25, "below_conduction_band_eV": 0.44}]}, "ground_state": {"method": "r²SCAN", "program": "our DFT code", "energy_above_hull_meV_per_atom": 0, "magnetic_order": "none"}, "notes_on_the_results": {"notes": ["VASP then ran HSE06 on three of the defect's structures and on the perfect cell, with the atoms held. Those are the states that were stable in r²SCAN or might become so, and the hybrid hasn't tested any other charge. The valence-band top is the perfect cell's highest level, moved by r²SCAN's step from its k-point to the true top, and the gap of 0.7 eV is HSE06's by our DFT code. These values leave out spin–orbit coupling, which widens the ground state's gap by 0.05 eV.", "As the Fermi level rises through the gap, the defect's charge goes from 0 to −1. (0/−1) lies 0.25 eV above the valence-band top and 0.44 eV below the conduction-band bottom. No positive state was found to be stable in the gap (though the crossing (+1/0) lies only 0.15 eV inside the valence band).", "Counting from the valence-band top, the study from r²SCAN's energies, in the same gap, has (0/−1) at 0.27 eV.", "At a charge of −1, it has 2 P at 2.28 Å and 1 Au at 2.39 Å, where P had 2 P at 2.21 Å and 1 Au at 2.36 Å. At a charge of 0, with one unpaired electron and 41% of the atoms' spin on one Si, it has 2 P at 2.23 to 2.26 Å and 1 Au at 2.36 Å, where P had 2 P at 2.21 Å and 1 Au at 2.36 Å.", "The remaining notes are on the crystal's structure and ground state.", "In r²SCAN, a gap as narrow as this crystal's is often half the real one, or less."]}, "run_times": {"this_property": ["Our DFT code, r²SCAN single point (14 atoms, 32 k-points): 8 s on 4 vCPUs (AMD EPYC).", "Our DFT code, HSE06 single point with band energies (14 atoms, 63 k-points, bands at 5 k-points): 3.9 min on 16 vCPUs (AMD EPYC).", "Our DFT code, r²SCAN single point with band energies (14 atoms, 72 k-points, bands at 4 k-points): 14 s on 4 vCPUs (AMD EPYC).", "Our DFT code, r²SCAN DFPT Γ-point phonons, permittivity and Born charges with their ground state (14 atoms, 96 k-points, 280-point k-mesh for the density and further k-points of its own for the field's response): 2.0 min on 16 vCPUs (AMD EPYC).", "Our DFT code, r²SCAN DFPT Γ-point phonons with their ground state (14 atoms, 297 k-points): 1.8 min on 16 vCPUs (AMD EPYC).", "pydefect, finite-size charge corrections, 8 runs: 2 to 3 s each on 4 vCPUs, summing to 17 s.", "Its runs, timed or not, include those on the perfect crystal, and the semilocal search for the defect's structures."]}}